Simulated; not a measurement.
{"formula": "NbMn4Fe", "space_group": "F-43m", "property": "magnetic moments under pressure", "method": {"name": "r²SCAN, from cells of slightly less and more volume with the shape and atoms relaxed, at 0 K", "program": "dft", "known_error": "In our tests of r²SCAN on three strongly magnetic metals, the net moment's fall with pressure was within 12% of the measured one in two of them, but three times too small in YFe₂, and in 29 crystals whose d ln m/d ln V was 1 or more, another meta-GGA found no magnetic order in half, and typically differed by a factor of two in the rest."}, "notes": ["r²SCAN can give V, Cr or Mn moments that are too large, or that the real metal lacks, and may then make it far too soft. In one test, on ten metals in which a third or more of the atoms were of those elements and had at least 1 μB, three bulk moduli were 24 to 43% below the measured ones, and the rest within 18%.", "The remaining notes are on the crystal's structure and ground state.", "r²SCAN puts the magnetic metals Cr, Fe and Co too low in energy beside many of their compounds, so one that has been made can seem unstable, most of all where that element is among its competing phases.", "r²SCAN can give a metal moments that are too large, or that the real one lacks, and can choose the wrong order."], "caution": "The crystal's structure or ground state is in some doubt; see the notes after the results.", "values": {"log_moment_slope_with_log_volume": 1.55, "hydrostatic_bulk_modulus_GPa": 130}, "structure": {"cell": {"a": 6.827}, "sites": [["Nb", "4a", 0, 0, 0], ["Mn", "16e", 0.6233, 0.6233, 0.6233], ["Fe", "4c", 0.25, 0.25, 0.25]], "relaxed_in": "r²SCAN", "starting_structure": "a calculated one from the Alexandria database"}, "ground_state": {"method": "r²SCAN", "program": "dft", "energy_above_hull_meV_per_atom": 161, "magnetic_order": "antiferromagnetic"}, "notes_on_the_results": {"notes": ["With 2% less and more volume (steps of 0.02 in ln V), and the shape and atoms relaxed, in the same magnetic order, the pressure changes by +2.76 and −2.43 GPa, which is a bulk modulus of 130 GPa.", "The integral of the spin density's size, which is 2.34 μB per atom, changes by −3.09% when squeezed and by +3.11% when stretched, so d ln m/d ln V is 1.55.", "The remaining notes are on the crystal's structure and ground state.", "In its magnetic order, a distortion strains the crystal by up to 0.6% and shifts atoms by up to 0.04 Å, which is averaged out in the structure that is given."]}, "run_times": {"this_property": ["r²SCAN relaxation in a fixed cell, 5 runs (12 atoms, 500 k-points, spin-polarised): from 25 s (4 steps) to 62 s (3 steps) on 16 vCPUs, summing to 3.8 min."]}}